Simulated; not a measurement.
{"formula": "Na2CuSi4O10", "space_group": "P-1", "property": "effective masses", "method": {"name": "r²SCAN without spin–orbit coupling or phonons, as the bare bands' conductivity masses, averaged over each edge's carriers at 300 K", "program": "The DFT code and BoltzTraP2 26.3.1", "known_error": "We have no test on magnets or on bands as narrow as its electrons' and holes', whose masses depend strongly on the functional, and whose real carriers often hop as small polarons."}, "notes": ["A carrier's mass is the harmonic mean over directions.", "The distance to the next band is the least at one k-point, among the states within 0.1 eV of the edge.", "The moments are held in their order, which a real crystal may have lost at 300 K. Another order, even of nearly the same energy, can halve or double a heavy mass.", "Values are capped at 50 mₑ. A heavier mass is only rough, and the interpolation's noise can make it far too light.", "Coordinates of k are in the reciprocal axes of the conventional cell.", "The remaining notes are on the crystal's structure and ground state.", "r²SCAN can choose the wrong magnetic order, or give one to a crystal that really has none."], "caution": "Some of these results are doubtful; see the notes after them.", "structure": {"cell": {"a": 6.934, "b": 7.603, "c": 9.723, "alpha": 105.57, "beta": 98.66, "gamma": 115.01}, "sites": [["Na", "2i", 0.187, 0.2758, 0.0243], ["Na", "2i", 0.1854, 0.6421, 0.4207], ["Cu", "2i", 0.3115, 0.3566, 0.5731], ["Si", "2i", 0.0647, 0.8718, 0.7512], ["Si", "2i", 0.2751, 0.6447, 0.8524], ["Si", "2i", 0.354, 0.1057, 0.2648], ["Si", "2i", 0.4557, 0.7476, 0.1908], ["O", "2i", 0.0346, 0.2757, 0.4197], ["O", "2i", 0.1007, 0.0512, 0.1804], ["O", "2i", 0.1103, 0.75, 0.8588], ["O", "2i", 0.165, 0.4318, 0.7144], ["O", "2i", 0.2911, 0.0931, 0.7981], ["O", "2i", 0.3202, 0.6121, 0.0115], ["O", "2i", 0.3411, 0.8846, 0.2611], ["O", "2i", 0.433, 0.5815, 0.2658], ["O", "2i", 0.458, 0.2749, 0.4299], ["O", "2i", 0.4866, 0.1782, 0.1478]], "relaxed_in": "r²SCAN", "starting_structure": "a measured one from the Crystallography Open Database"}, "values": {"electron_mass_mₑ": 18, "electron_masses_by_direction_mₑ": {"along a": 7.4, "at 10° from c": 42, "at 6° from the normal to the ac plane": "over 50"}, "electron_density_of_states_mass_mₑ": 13, "effective_density_of_conduction_states_at_300_K_per_cm3": 1.2e+21, "conduction_bottom_at": "zone-boundary point k = (0.5, −0.5, 0.5)", "distance_to_the_next_conduction_band_of_its_spin_eV": 1.83, "hole_mass_mₑ": 34, "hole_masses_by_direction_mₑ": {"at 2° from a": 16, "at 8° from c": 49, "at 2° from the normal to the ac plane": "over 50"}, "hole_density_of_states_mass_mₑ": 17, "effective_density_of_valence_states_at_300_K_per_cm3": 1.8e+21, "valence_top_at": "zone-boundary point k = (0, 0.5, 0)", "distance_to_the_next_valence_band_of_its_spin_eV": 0.16}, "ground_state": {"method": "r²SCAN", "program": "dft", "energy_above_hull_meV_per_atom": 7, "magnetic_order": "antiferromagnetic", "kind_of_order_is_decided_in_this_method": false}, "notes_on_the_results": {"notes": ["Electrons, whose edge lies at the zone-boundary point k = (0.5, −0.5, 0.5): 7.38 mₑ along a, 42.1 at 10° from c and 290 at 6° from the normal to the ac plane, with a harmonic mean of 18.5. Their density-of-states mass, with all bands and valleys, is 12.9 mₑ. At the edge's own wavevector, the next band of its spin lies 3.65 eV higher. Among the states within 0.1 eV of the edge, that vertical distance falls to about 1.83 eV.", "Holes, whose edge lies at the zone-boundary point k = (0, 0.5, 0): 16.2 mₑ at 2° from a, 48.6 at 8° from c and 180 at 2° from the normal to the ac plane, with a harmonic mean of 34.1. Their density-of-states mass, with all bands and valleys, is 17.3 mₑ. At the edge's own wavevector, the next band of its spin lies 0.24 eV lower. Among the states within 0.1 eV of the edge, that vertical distance falls to about 0.16 eV.", "The gap of these bands, 2.14 eV, is well under HSE06's, 4.62, but HSE06 can overstate the gaps of such compounds, so either may be the nearer.", "The remaining notes are on the crystal's structure and ground state.", "The magnetic order is undecided, since the lowest states are too close to rank with confidence.", "The gap depends on the order: in r²SCAN and on the same k-points, another state, with a net moment of 1.0 μB per formula unit, has a gap that is 0.06 eV narrower.", "Without a U, the gap in r²SCAN of a compound with moments on an open d shell can be several times too narrow."]}, "run_times": {"this_property": ["r²SCAN single point with band energies, 5 runs (34 atoms, 100 k-points, spin-polarised): from 73 s (bands at 2 k-points) to 4.1 min (bands at 320 k-points) on 16 vCPUs (AMD EPYC), summing to 13 min.", "BoltzTraP2, band interpolation and Boltzmann transport (34 atoms, 8 bands, 147 irreducible k-points): 4 s on 4 vCPUs (Intel Xeon).", "Together these used 3.5 vCPU-hours."]}}